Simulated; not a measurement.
{"material": "amorphous Si₂N₂O", "defect": "interstitial Au", "method": "These results are calculated by density functional theory, in the hybrid HSE06 unless a key names another functional. The film is modelled by 6 periodic cells, with no surface, which were chosen from 32 for a low energy, a wide gap and few dangling bonds. First the learned potential PET-MAD-S 1.6 quenched 1 from the melt at about 60 K/ps, with springs to keep hot anions from pairing; learned NEP potentials quenched 5 from the melt at about 4 K/ps and a chosen density, with springs against gas molecules, and the learned PET-MAD-S 1.6 annealed those. r²SCAN then aged each by keeping whichever of over 100 local disturbances lowered it, and r²SCAN+rVV10 relaxed it to zero stress. Plain r²SCAN then relaxed its atoms once more. Each site is a random hollow of a cell. The film only relaxes about the defect, and isn't melted or annealed with it, so an impurity that was there during growth may be bonded otherwise. The search can move the defect by a bond or more, and to another place at each charge. Our plane-wave PAW DFT code relaxed each charge at fixed volume and spin, first in r²SCAN (500 eV) from distorted starts and from the neighbouring charges' structures, and then in HSE06 (450 eV) from the best of those, at the k-point (¼, ¼, ¼), with Γ too for the band edges. Spin–orbit coupling and zero-point motion are left out. Charged cells have Kumagai and Oba's correction, and vertical levels that of Gake et al., both in our own code, with the film's dielectric constants from perturbation theory in r²SCAN, at Γ in one to three of its cells.", "known_error": "In our tests, mostly on vacancies, H and main-group guests in oxides and nitrides, a site's thermodynamic level in HSE06 moved by 0.05 eV in VASP at the same structures (root mean square), by 0.2 in a cell four times as large, and by 0.2 with 60% more starts, which moved a mean of six sites by 0.1. Most hardly moved, and a few by 1 eV or more. Those starts moved HSE06's vertical levels by 0.4 eV, and formation energies in both HSE06 and r²SCAN by 0.2, apart from two sites in Si₃N₄. Where we compared them, HSE06's gaps of such cells lay from about 1.5 eV under measured ones (SiO₂ and AlN) to about 1 over (Nb₂O₅), so whether a level near an edge is in a real film's gap isn't settled.", "check_against_measurements": "We found no measured level of an identified defect in an amorphous nitride. In HSE06, eleven vertical levels in amorphous oxides were 0.9 eV from measured absorption, photoemission and detrapping energies (root mean square), which misses our bar of 0.6, though an absorption also has the attraction that these leave out. The error in a change was 1.2 eV, against 2.1 for predicting none. HSE06's thermodynamic levels in two silicate glasses failed against redox potentials in melts: under 80% of pairs were in order, and changes were worse than predicting none. A melt compensates each charge and these cells don't, and the errors follow the defect's charge, by about 1 eV for each unit.", "warnings": [], "definitions": "A level is the Fermi level at which two relaxed charges are equal in energy, whatever barrier lies between them. A vertical level keeps the atoms of its first charge, and has no attraction between electron and hole. Each method's edges are its own highest filled and lowest empty levels of the same cell with nothing added. They can be tail states, and they and the film's own traps can lie on the miscoordinated atoms that a fast quench leaves. U is the level at which a charge gains an electron less that at which it loses one. It is given only at sites where every carrier is on or beside the defect, and the spin on the Au changes in both steps with no bond between anions made or broken, so its mean needn't be the difference of the mean levels. A carrier counts as spread if under about half of it lies in a sphere of 15 atoms' volume. So small a cell can't hold a shallow, hydrogen-like state. A state with no unpaired electron is spin-restricted. Each method has its own state of each charge, which is the lowest that it found, except that one with a spread carrier has to be 0.7 eV lower to count, and one with a carrier trapped elsewhere 0.5 eV. Charges that weren't tried can be lower, as the film itself can trap further carriers. A bond is any contact within 0.45 Å of the covalent radii's sum that no third atom bridges at over 80°. Formation energies have the Fermi level at the method's own valence edge, and exchange atoms with fcc Au. They leave out what the glass itself gained, where undoing the defect shows a gain. If the Au held all the change, its formal valence would be the charge. An atom's spin or share is that in its Voronoi cell.", "charges_tried": ["+2", "+1", "0", "−1"], "charges_left_out_as_too_large_for_the_cell": ["+3"], "site": "6 of 6", "place_angstrom": [5.12, 3.79, 9.94], "the_host_cells_atoms_by_number_of_bonds_in_r2scan": {"N": {"3": 44}, "O": {"2": 20, "3": 2}, "Si": {"4": 42, "5": 2}}, "structure_before_relaxing_made_from_the_r2scan_host": {"lattice_angstrom": [[10.602, 0.083, -0.054], [0.084, 11.062, -0.032], [-0.054, -0.032, 10.816]], "positions_angstrom": {"N1": [1.18, 4.73, 6.43], "N2": [1.58, 5.72, 3.87], "N3": [7.95, 3.45, 2.6], "N4": [6.39, 2.63, 0.89], "N5": [0.71, 10.54, 4.69], "N6": [7.68, 6.04, 6.36], "N7": [5.09, 1.87, 3.32], "N8": [0.5, 0.35, 10.41], "N9": [1.75, 10.67, 7.6], "N10": [3.73, 3.99, 5.15], "N11": [10.57, 3.55, 3.62], "N12": [10.17, 7.51, 6.52], "N13": [0.47, 1.92, 6.33], "N14": [1.13, 6.64, 10.46], "N15": [5.77, 1.3, 9.47], "N16": [9.42, 2.08, 1.14], "N17": [5.32, 9.5, 9.59], "N18": [10.58, 5.58, 1.64], "N19": [3.13, 9.51, 5.32], "N20": [6.38, 7.42, 2.72], "N21": [7.07, 0.59, 7.64], "N22": [2.62, 10.17, 10.61], "N23": [6.09, 7.38, 8.45], "N24": [8.04, 8.15, 4.47], "N25": [5.72, 9.97, 3.44], "N26": [0.22, 8.9, 9.09], "N27": [7.38, 8.5, 0.16], "N28": [8.34, 10.9, 10.56], "N29": [8.08, 9.09, 7.98], "N30": [3.73, 8.57, 7.42], "N31": [8.54, 4.3, 10.58], "N32": [3.04, 10.73, 2.77], "N33": [9.77, 10.49, 6.89], "N34": [2.86, 6.34, 1.61], "N35": [1.71, 4.02, 0.22], "N36": [4.87, 0.29, 1.04], "N37": [4.46, 8.61, 1.33], "N38": [9.27, 6.07, 4.09], "N39": [8.59, 10.11, 2.65], "N40": [3.58, 7.42, 9.87], "N41": [3.68, 2.65, 10.72], "N42": [8.71, 1.93, 9.42], "N43": [9.44, 1.37, 3.97], "N44": [8.12, 6.32, 1.61], "O45": [0.46, 10.69, 2.09], "O46": [4.87, 2.58, 7.28], "O47": [5.35, 7.4, 5.78], "O48": [2.03, 2.79, 8.4], "O49": [5.41, 4.29, 3.02], "O50": [7.57, 10.56, 5.29], "O51": [3.0, 5.02, 9.05], "O52": [4.33, 0.14, 7.2], "O53": [5.16, 5.25, 7.16], "O54": [7.67, 3.92, 7.96], "O55": [6.46, 3.69, 5.6], "O56": [5.51, 6.3, 0.45], "O57": [1.63, 7.01, 8.02], "O58": [2.65, 6.65, 5.86], "O59": [9.03, 3.58, 5.77], "O60": [1.61, 8.43, 3.27], "O61": [1.81, 1.58, 1.53], "O62": [2.93, 3.52, 2.62], "O63": [3.9, 7.56, 3.81], "O64": [10.26, 3.92, 8.35], "O65": [10.0, 8.79, 0.72], "O66": [9.3, 6.73, 10.06], "Si67": [0.99, 6.46, 6.71], "Si68": [0.83, 3.27, 7.41], "Si69": [1.46, 5.56, 0.87], "Si70": [4.6, 0.22, 2.77], "Si71": [0.49, 0.11, 6.39], "Si72": [4.19, 3.35, 3.59], "Si73": [10.58, 5.25, 3.33], "Si74": [7.97, 6.9, 3.22], "Si75": [5.02, 3.87, 6.34], "Si76": [5.09, 8.48, 2.91], "Si77": [1.33, 10.3, 9.33], "Si78": [4.08, 7.1, 0.64], "Si79": [2.56, 2.9, 1.18], "Si80": [10.09, 2.6, 5.0], "Si81": [8.82, 3.58, 9.04], "Si82": [7.42, 0.81, 9.34], "Si83": [8.55, 9.61, 0.88], "Si84": [2.66, 3.58, 9.68], "Si85": [7.76, 4.31, 6.38], "Si86": [2.15, 9.88, 3.95], "Si87": [10.47, 7.86, 10.28], "Si88": [4.6, 8.18, 8.77], "Si89": [8.03, 3.11, 0.84], "Si90": [3.24, 10.12, 6.94], "Si91": [9.8, 8.94, 7.67], "Si92": [5.43, 1.14, 7.81], "Si93": [4.38, 9.95, 0.17], "Si94": [2.38, 5.04, 5.22], "Si95": [8.05, 10.49, 6.83], "Si96": [1.72, 11.09, 1.07], "Si97": [9.41, 2.57, 2.75], "Si98": [3.81, 7.97, 5.78], "Si99": [6.9, 8.67, 9.28], "Si100": [6.31, 2.99, 2.57], "Si101": [2.34, 6.48, 9.31], "Si102": [8.84, 7.02, 5.48], "Si103": [10.1, 10.91, 3.35], "Si104": [6.14, 6.57, 6.96], "Si105": [2.43, 7.05, 3.11], "Si106": [5.16, 1.74, 0.12], "Si107": [7.42, 9.69, 3.92], "Si108": [9.22, 5.72, 0.52], "Si109": [6.75, 7.16, 1.07], "Si110": [9.57, 1.02, 10.62], "Au111": [5.12, 3.79, 9.94]}}, "gap_in_hse06_ev": 4.62, "gap_in_r2scan_ev": 3.67, "levels": [{"charges": "+2/+1", "above_valence_edge_in_hse06_ev": 0.67, "below_conduction_edge_in_hse06_ev": 3.95, "above_valence_edge_in_r2scan_ev": 0.1, "notes_on_hse06": ["Here a carrier lies mainly on the film's atoms beyond the defect's first neighbours at charge +2, in a trap that the film has anyway or that the defect made."]}, {"charges": "+1/0", "above_valence_edge_in_hse06_ev": 2.94, "below_conduction_edge_in_hse06_ev": 1.68, "above_valence_edge_in_r2scan_ev": 2.06}, {"charges": "0/−1", "above_valence_edge_in_hse06_ev": 2.66, "below_conduction_edge_in_hse06_ev": 1.96, "above_valence_edge_in_r2scan_ev": 1.94}, {"charges": "+1/−1", "above_valence_edge_in_hse06_ev": 2.8, "below_conduction_edge_in_hse06_ev": 1.82, "above_valence_edge_in_r2scan_ev": 2.0}], "vertical_levels": [{"from_charge": "0", "to_charge": "+1", "above_valence_edge_in_hse06_ev": 1.0, "below_conduction_edge_in_hse06_ev": 3.62}, {"from_charge": "0", "to_charge": "−1", "above_valence_edge_in_hse06_ev": 3.66, "below_conduction_edge_in_hse06_ev": 0.96}, {"from_charge": "−1", "to_charge": "0", "above_valence_edge_in_hse06_ev": 1.75, "below_conduction_edge_in_hse06_ev": 2.87}], "u_by_charge_in_hse06_ev": {"0": -0.28}, "states_in_hse06": [{"charge": "+2", "unpaired_electrons": 1, "carriers": "some trapped elsewhere in the film", "lowest_of_the_charges_tried_at_fermi_levels": "below 0.67 eV", "formation_energy_in_r2scan_ev": 1.2, "correction_included_in_hse06_ev": 1.6, "bonds_of_the_added_Au": "N at 2.14, N at 2.19 Å", "atoms_with_most_spin": [{"atom": "N32", "spin": 0.8, "from_the_added_atom_angstrom": 7.9, "bonds": "Si at 1.71, Si at 1.72 Å"}], "unpaired_electrons_tried_in_either_method": [1], "starts": {"HSE06": 3, "r²SCAN": 21}, "largest_force_ev_per_angstrom": 0.013, "relaxed_positions_of_atoms_that_moved_over_0.15_angstrom": {"N7": [5.22, 1.94, 3.33], "N8": [0.41, 0.4, 10.23], "N31": [8.43, 4.37, 10.47], "N32": [3.28, 10.9, 3.31], "N37": [4.35, 8.68, 1.4], "O54": [7.67, 3.8, 7.82], "O56": [5.41, 6.36, 0.62], "O61": [2.01, 1.41, 1.52], "Si70": [4.78, 0.31, 2.86], "Si96": [1.51, 11.17, 0.78], "Au111": [6.89, 5.63, 9.55]}}, {"charge": "+1", "unpaired_electrons": 0, "carriers": "on or beside the defect", "lowest_of_the_charges_tried_at_fermi_levels": "above 0.67 eV and below 2.80 eV", "formation_energy_in_r2scan_ev": 1.3, "correction_included_in_hse06_ev": 0.61, "bonds_of_the_added_Au": "N at 2.14, N at 2.20 Å", "unpaired_electrons_tried_in_either_method": [0, 2], "starts": {"HSE06": 2, "r²SCAN": 18}, "largest_force_ev_per_angstrom": 0.025, "relaxed_positions_of_atoms_that_moved_over_0.15_angstrom": {"N31": [8.42, 4.35, 10.49], "O54": [7.69, 3.78, 7.85], "O56": [5.43, 6.3, 0.63], "Au111": [6.9, 5.63, 9.53]}}, {"charge": "0", "unpaired_electrons": 1, "carriers": "on or beside the defect", "formation_energy_in_r2scan_ev": 3.36, "bonds_of_the_added_Au": "Si at 2.46 Å", "atoms_with_most_spin": [{"atom": "Au111", "spin": 0.46}, {"atom": "N41", "spin": 0.15, "from_the_added_atom_angstrom": 2.7, "bonds": "Si at 1.70, Si at 1.71, Si at 1.82 Å"}], "unpaired_electrons_tried_in_either_method": [1], "starts": {"HSE06": 1, "r²SCAN": 21}, "largest_force_ev_per_angstrom": 0.037, "relaxed_positions_of_atoms_that_moved_over_0.15_angstrom": {"N35": [1.87, 4.09, 0.17], "N41": [3.61, 2.43, 10.75], "O51": [2.63, 5.08, 8.8], "O57": [1.58, 7.19, 7.98], "Si84": [2.85, 3.64, 9.62], "Au111": [5.19, 4.39, 9.72]}}, {"charge": "−1", "unpaired_electrons": 0, "carriers": "on or beside the defect", "lowest_of_the_charges_tried_at_fermi_levels": "above 2.80 eV", "formation_energy_in_r2scan_ev": 5.3, "correction_included_in_hse06_ev": -0.08, "bonds_of_the_added_Au": "Si at 2.30 Å", "unpaired_electrons_tried_in_either_method": [0], "starts": {"HSE06": 1, "r²SCAN": 15}, "largest_force_ev_per_angstrom": 0.031, "relaxed_positions_of_atoms_that_moved_over_0.15_angstrom": {"N35": [1.91, 4.08, 0.17], "N41": [3.5, 2.26, 10.78], "O46": [4.95, 2.51, 7.11], "O48": [2.17, 2.74, 8.38], "O51": [2.43, 5.06, 8.77], "O53": [5.16, 5.29, 6.99], "O57": [1.58, 7.24, 7.99], "O61": [1.55, 1.62, 1.62], "Si84": [2.96, 3.64, 9.62], "Au111": [5.13, 4.4, 9.65]}}]}